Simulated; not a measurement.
{"formula": "Ca2GaSn", "space_group": "P2_1/m", "property": "relaxed structure and formation energy", "method": {"name": "r²SCAN", "program": "dft", "known_error": "On alloys and other crystals with few anions or none in our tests, it missed measured formation enthalpies by 0.05 eV per atom and volumes by 1.5% on average. Its competing phases and elements may have used any of our builds. Put on one zero, their energies agreed within 0.13 meV per atom in nine of ten, but about one magnetic run in fifty ended in another state."}, "notes": ["A learned potential took the relaxation's first steps, and DFT finished it. No distortion of lower symmetry was looked for, except any that an order of spins or orbitals brings, so the crystal may be unstable against one.", "The values with spin–orbit coupling rest on a further run, with no atom moved. All the others leave it out.", "The hull is built from a list of measured and predicted phases of these elements, in the same method. Most of those were relaxed by a learned potential and then loosely by DFT, which in a few left the potential's cell as it was.", "The states at the Fermi level are averaged over about 0.1 eV.", "A label such as Ca1 counts that element's sites, in the structure's order.", "The formation energy is relative to fcc Ca, α-Ga and grey Sn.", "r²SCAN puts grey tin, the reference for Sn, about 0.1 eV per atom too far below white tin, the metal (against the real difference in Mehl et al., arXiv:2010.07168). So a metal's formation energy can be about 0.1 eV too high for each Sn atom, as our fit to measured intermetallics also finds, with a wide scatter. That changes its energy above the hull only where elemental Sn is a competing phase."], "structure": {"cell": {"a": 6.132, "b": 4.336, "c": 8.923, "beta": 107.41}, "sites": [["Ca", "2e", 0.2023, 0.25, 0.4263], ["Ca", "2e", 0.7162, 0.25, 0.9342], ["Ga", "2e", 0.1347, 0.25, 0.789], ["Sn", "2e", 0.64, 0.25, 0.2854]], "relaxed_in": "r²SCAN", "before_relaxation": {"source": "a calculated one from the Alexandria database", "space_group": "P2_1/m", "cell": {"a": 6.156, "b": 4.373, "c": 8.936, "beta": 107.68}, "sites": [["Ca", "2e", 0.2025, 0.25, 0.4262], ["Ca", "2e", 0.7164, 0.25, 0.934], ["Ga", "2e", 0.1329, 0.25, 0.7901], ["Sn", "2e", 0.6379, 0.25, 0.286]]}}, "values": {"formation_energy_eV_per_atom": -0.677, "energy_above_hull_meV_per_atom": 23, "cohesive_energy_eV_per_atom": 3.24, "band_gap_eV": 0.0, "states_at_fermi_level_per_eV_per_atom": 0.36, "unenhanced_sommerfeld_coefficient_mJ_per_K2_per_mol_of_atoms": 0.85, "density_g_per_cm3": 3.94, "volume_Å3_per_atom": 28.3, "magnetic_order": "none", "formation_energy_with_spin_orbit_eV_per_atom": -0.679, "band_gap_with_spin_orbit_eV": 0.0, "states_at_fermi_level_with_spin_orbit_per_eV_per_atom": 0.36, "dimensions_of_bonding": 3, "is_polar": false, "nearest_neighbours_Å": {"Ga–Sn": 2.76, "Ca–Ga": 3.2}, "neighbours": {"Ca1": "3 Ga (2 at 3.21 and 1 at 3.38 Å), 4 Sn (2 at 3.28, 1 at 3.29 and 1 at 3.30 Å) and 6 Ca (2 at 3.81, 2 at 4.03 and 2 at 4.11 Å)", "Ca2": "4 Ga (1 at 3.20, 2 at 3.21 and 1 at 3.41 Å), 3 Sn (2 at 3.28 and 1 at 3.30 Å) and 6 Ca (2 at 3.87, 2 at 3.97 and 2 at 4.03 Å)", "Ga": "2 Sn at 2.76 Å (104° apart) and 7 Ca at 3.20 to 3.41 Å", "Sn": "2 Ga at 2.76 Å (104° apart) and 7 Ca (4 at 3.28, 1 at 3.29 and 2 at 3.30 Å)"}, "lowest_mixture_of_other_formulas": [{"formula": "CaGa2", "space_group": "P6_3/mmc", "share_of_atoms": 0.375, "formation_energy_eV_per_atom": -0.601, "structure_is_from": "the Materials Project"}, {"formula": "Ca2Sn", "space_group": "Pnma", "share_of_atoms": 0.375, "formation_energy_eV_per_atom": -0.766, "structure_is_from": "the Materials Project"}, {"formula": "CaSn", "space_group": "Cmcm", "share_of_atoms": 0.25, "formation_energy_eV_per_atom": -0.75, "structure_is_from": "the Materials Project"}], "energy_above_that_mixture_meV_per_atom": 23}, "notes_on_the_results": {"notes": ["Another structure of this formula, one from the Materials Project in space group Amm2, lies 6 meV per atom below the crystal. That structure has a formation energy of −0.683 eV per atom and 28.3 Å³ per atom, and is listed with 4 atoms in its primitive cell. On its own mesh of k-points, that structure's gap is zero in r²SCAN.", "No lower state came from starting with parallel or opposed spins."]}, "run_times": {"relaxation_and_ground_state": ["The learned potential PET-MAD, first guess at the structure, which DFT may not use (8 atoms): 9 s on 4 vCPUs (AMD EPYC).", "r²SCAN single point, 8 runs (8 atoms): from 13 s (140 k-points, light settings) to 36 s (140 k-points, spin-polarised, light settings) on 4 vCPUs (AMD EPYC), summing to 2.5 min.", "r²SCAN single point, 5 runs: from 10 s (8 atoms, 384 k-points) to 17 s (16 atoms, 72 k-points, spin-polarised, light settings) on 16 vCPUs (AMD EPYC), summing to 61 s.", "r²SCAN relaxation (8 atoms, 168 k-points, 6 steps): 12 s on 16 vCPUs (AMD EPYC).", "r²SCAN single point with band energies (8 atoms, 240 k-points, bands at 306 k-points): 11 s on 16 vCPUs (AMD EPYC).", "r²SCAN single point with density of states (8 atoms, 96 k-points, 768-point k-mesh for the density of states): 10 s on 16 vCPUs (AMD EPYC).", "r²SCAN+SOC single point with density of states (8 atoms, 96 k-points, 768-point k-mesh for the density of states): 36 s on 16 vCPUs (AMD EPYC).", "Together these used 45 vCPU-minutes."]}}